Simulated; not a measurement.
{"formula": "CaCrO(AsO4)", "space_group": "C2/c", "property": "electronic permittivity and Born charges", "method": {"name": "HSE06 perturbation theory, with the ions held, on the structure from r²SCAN+U (U = 1 eV on Cr), in its magnetic order", "program": "dft", "known_error": "In our tests of HSE06 on 15 magnetic insulators, beside four in which it gave no value or didn't finish, the electronic permittivity was typically 6% from the measured one, and no crystal's mean error was much over 10%, except in two compounds of Eu, whose values were 20 and 51% too high."}, "notes": ["The indices and the reflectance, at normal incidence, hold well below the gap and above the vibrations, and the polarisability is by Clausius and Mossotti's relation. A single permittivity is a mean over directions, and the single index and the reflectance follow from the mean electronic permittivity. The principal indices are listed lowest first, and the birefringence is their spread.", "Tensors have x along a and y in the plane of a and b, and a Born tensor is that of the atom at its site's listed position, with a row for each direction of the field. An element's sites are numbered in the structure's order.", "The structure's stability wasn't tested in HSE06.", "The remaining notes are on the crystal's structure and ground state.", "In our tests on oxides, the gap in r²SCAN with a U missed measured ones by 0.5 eV on average, and was about as often too wide as too narrow.", "r²SCAN+U can choose the wrong magnetic order, or give one to a crystal that really has none."], "values": {"electronic_permittivity": 3.66, "refractive_index": 1.91, "principal_refractive_indices": [1.839, 1.901, 1.993], "birefringence": 0.155, "reflectance_below_the_gap": 0.098, "electronic_polarisability_Å3_per_formula_unit": 10.7, "electronic_permittivity_tensor": [[3.43, 0, -0.16], [0, 3.62, 0], [-0.16, 0, 3.93]], "born_charges_e": [{"site": "Ca", "mean": 2.51, "tensor": [[2.46, 0, 0.06], [0, 2.84, 0], [-0.02, 0, 2.23]]}, {"site": "Cr", "mean": 3.61, "tensor": [[3.26, 0.14, -0.77], [0.22, 3.24, 0.22], [-0.16, 0.5, 4.34]]}, {"site": "As", "mean": 3.67, "tensor": [[3.51, 0, 0.45], [0, 3.91, 0], [-0.22, 0, 3.6]]}, {"site": "O1", "mean": -2.49, "tensor": [[-1.71, 0, 1.11], [0, -2.05, 0], [1.01, 0, -3.72]]}, {"site": "O2", "mean": -1.85, "tensor": [[-1.68, 0.31, 0.16], [0.28, -2.18, -0.58], [0.19, -0.56, -1.68]]}, {"site": "O3", "mean": -1.8, "tensor": [[-2.08, -0.5, -0.59], [-0.46, -1.79, -0.23], [-0.5, -0.31, -1.54]]}]}, "structure": {"cell": {"a": 6.677, "b": 8.818, "c": 7.062, "beta": 113.59}, "sites": [["Ca", "4e", 0, 0.3224, 0.25], ["Cr", "4a", 0, 0, 0], ["As", "4e", 0, 0.681, 0.25], ["O", "4e", 0, 0.075, 0.25], ["O", "8f", 0.1094, 0.2115, 0.6162], ["O", "8f", 0.181, 0.4362, 0.9255]], "relaxed_in": "r²SCAN+U (U = 1 eV on Cr)", "starting_structure": "a calculated one from the Alexandria database"}, "ground_state": {"method": "r²SCAN+U", "program": "dft", "energy_above_hull_meV_per_atom": 45, "magnetic_order": "antiferromagnetic"}, "run_times": {"this_property": ["HSE06 single point (32 atoms, 12 k-points, spin-polarised): 50 s on 16 vCPUs (Intel Xeon).", "HSE06 DFPT permittivity and Born charges with their ground state (32 atoms, 12 k-points, further k-points of its own for the field's response, spin-polarised): 7.2 min on 32 vCPUs (Intel Xeon).", "Together these used 4.0 vCPU-hours."]}}